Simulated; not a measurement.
{"title": "First ligand exchange, on hydroxylated monoclinic HfO₂(001), with 7.6 bridging OH per nm²: TiCl₄ binds at O–H and loses Cl as HCl", "sort": "first ligand exchange", "process": "Steps of this sort occur in a precursor's half-cycle of atomic layer deposition. These molecules and this surface are one of many combinations that were calculated for comparison, and need not be a working process.", "equation": "O–H* + TiCl₄ → O–TiCl₃* + HCl", "notation": "A star marks what is bound to the surface.", "surface": "hydroxylated monoclinic HfO₂(001), with 7.6 bridging OH per nm²", "molecules": ["TiCl₄, titanium tetrachloride", "HCl, hydrogen chloride"], "series": [{"series": "on several surfaces: TiCl₄ binds at X–H and loses Cl as HCl", "what_changes": "the surface", "here": "hydroxylated monoclinic HfO₂(001), with 7.6 bridging OH per nm²"}, {"series": "on hydroxylated monoclinic HfO₂(001), with 7.6 bridging OH per nm²: MCl₄ binds at O–H and loses Cl as HCl", "what_changes": "the central atom M", "here": "Ti"}, {"series": "on hydroxylated monoclinic HfO₂(001), with 7.6 bridging OH per nm²: TiL₄ binds at O–H and loses L as HL", "what_changes": "the ligand L", "here": "Cl"}, {"series": "on hydroxylated monoclinic HfO₂(001), with 7.6 bridging OH per nm²: TiCl₄ loses one Cl after another, the first as it arrives from the gas", "what_changes": "the number of ligands already lost", "here": 0}], "method": {"slab": "The slab was cut from the bulk crystal, with 4 trilayers, of which the lowest is held. Water was split on it, at places that were sought with the learned potential PET-MAD and ranked in r²SCAN+rVV10. Its back has the same ending, which is held too. The cell has r²SCAN+rVV10's own lattice constants. For this record DFT relaxed all but the 36 held atoms of the slab's 120 (Hf₃₂H₁₆O₇₂), in a periodic cell of 10.18 by 10.37 Å at 90° (1.06 nm²) that is 27.5 Å high. Any DFT that went into making the slab beforehand, as for its lattice constants, was done in our DFT code, another plane-wave PAW code.", "dft": "Plane-wave PAW DFT in VASP 6.6.1, with a cutoff of 500 eV, the Γ point alone, Gaussian smearing of 0.01 eV and a dipole correction. Each gas is one molecule in a box, at the same cutoff. The PAW datasets are VASP's Cl_h, H_GW, Hf_sv_GW, O_GW_new and Ti_sv_GW, whose projectors are applied in real space on slabs. Structures were converged on r²SCAN+rVV10's own forces, to 0.03 eV/Å unless a doubt says otherwise, by our optimiser, in which a learned potential only chooses the next point. Each energy is then a single point from a fresh start, with its total moment held at a whole number. Where a closed shell on a slab had orbitals that polarise easily, or a narrow gap, a start with opposed moments was tried too, and a triplet if that won, if the gap was narrow or, in r²SCAN+rVV10, if one atom had filled and empty levels close together. A molecule with a small gap was tried at other total moments. Other methods began from r²SCAN+rVV10's moments, and on a slab kept an open shell's total. The lowest state is given, and that search can miss a lower one. The values in HSE06-D3(BJ), rev-vdW-DF2 and RPBE are such single points on r²SCAN+rVV10's structures, and not those methods' own minima or saddles. RPBE has no dispersion term, so can put a state that dispersion binds, as it does a large adsorbed molecule, far too high. Short launches in RPBE start each run, seed its spins, and print the charges of r²SCAN+rVV10's orbitals, which they then hold still. Their energies and forces, of which VASP can warn, aren't used.", "search": "Paths were searched with the potential PET-MAD (PET-MAD-S 1.6, learned from r²SCAN without spin), with D3(BJ) added. From 28 choices of reacting atoms it relaxed 195 poses with the bonds half made, tried to climb from 33 of them to saddles, and drove the bonds from 20 other starts, and found 9 paths, repeats included. The choices were of these sorts: at an OH bonded to two Hf, with that group's own hydrogen; at an OH bonded to two Hf, with the proton of a neighbour, an OH bonded to two Hf; at an O atom bonded to two Hf, with the proton of a neighbour, an OH bonded to two Hf; at an OH bonded to two Hf, with that group's own hydrogen, from a start that also touches an OH bonded to two Hf; at an OH bonded to two Hf, with that group's own hydrogen, from a start that also touches an O atom bonded to two Hf. A second learned potential made 150 further searches for saddles and relaxed 200 poses of the adsorbed gas. 7 of the lowest paths were then tried in DFT. The record gives one that runs downhill from the gas if there is one, and otherwise the lowest, preferring those without side reactions. Each saddle has a negative curvature in DFT, and was followed down on both sides. A lower path, or another reaction altogether, may exist. Any barrier between the gas and the path's start wasn't searched for in DFT.", "zero_point_terms": "They are harmonic, from the vibrations of 9 atoms at and around the reacting bonds, with all the others held. Each is for r²SCAN+rVV10's own states, and needn't suit a method whose value is between others. DFT's are from central differences of 0.03 Å, which soften the turning of an X–H, so that a free H₂'s or HF's reads up to about 200i cm⁻¹. "}, "known_errors": ["This sort of step missed our check against measurements. Against 4 measured apparent activation energies, of silanes with silica's OH and of water with Al–CH₃, with zero-point terms added, r²SCAN+rVV10 was off by 0.27 eV on average (31% of their mean size), and too low in 2. On the same structures the error was 0.26 eV (30%) in HSE06-D3(BJ), 0.28 eV (33%) in rev-vdW-DF2, 0.48 eV (56%) in RPBE. Of 5 differences over 0.3 eV between those cases, r²SCAN+rVV10 had the right sign in 3, and was off by 0.45 eV (55%) on average. One reference was measured in supercritical CO₂, and one is our slope through two measured rates. No barrier of a metal precursor, or on a nitride, was checked. As a rough test of energies, one molecule's ligand exchanges in r²SCAN+rVV10 released this share of a whole cycle's measured heat, which includes the film's condensation: 72% for Al₂O₃. These checks, and any counts of repeated searches, are from calculations in our DFT code, another code. On our DFT code's structures for 81 cases, VASP's barriers and energies differed from that code's by a mean 0.016 eV in r²SCAN+rVV10 (1.4% of their mean size), by 0.009 eV or less in HSE06-D3(BJ) and RPBE (under 1%), and by 0.031 eV in rev-vdW-DF2 (3%). In the 38 quickest of 64 cases that were repeated whole, r²SCAN+rVV10's values differed by a median 0.013 eV (1%). But three of those searches ended with another path or site, and had values up to fourfold, or 1.5 eV, apart.", "In 97 random steps of this kind, searched with one potential, a second search with twice the tries found a path more than 0.1 eV lower, or one with no barrier, in 16, where barriers averaged 0.9 eV. Three slower ones hadn't ended, and neither search can find a mechanism that wasn't among its routes.", "In our DFT code, a finer k-mesh moved barriers and reaction energies by under 0.01 eV on average (under 1%), and by 0.17 eV at most.", "Energies are electronic ones, extrapolated to no smearing, with no zero-point, thermal or entropy terms and no spin–orbit coupling. They hold for this slab and coverage, and the slab's size wasn't varied for this case."], "doubts": ["Some of these results are doubtful; see the notes after them."], "reacting_bonds": {"site_and_mechanism": "at an OH bonded to two Hf, with that group's own hydrogen", "bonds_to_form": ["H118–Cl122", "Ti121–O113"], "bonds_to_break": ["O113–H118"], "bonds_free_to_break_or_stay": ["Ti121–Cl122"]}, "outcome": "Two saddles were found on the path.", "values": [{"quantity": "barrier", "definition": "The energy of saddle 1 less that of the adsorbed complex. It's the path's largest rise from a minimum to a later saddle. The path itself starts 0.08 eV above the latter, and no barrier between those two was calculated.", "eV": {"r²SCAN+rVV10": 1.61, "HSE06-D3(BJ)": 1.59, "rev-vdW-DF2": 1.39, "RPBE": 0.74}, "agreement": "The slab's 3 methods with dispersion span 0.22 eV, or 14% of r²SCAN+rVV10's value.", "zero_point_term_to_add_eV": {"r²SCAN+rVV10": -0.03}}, {"quantity": "saddle's energy from the gas", "definition": "The energy of saddle 1 less that of the reactants apart. It's negative where the saddle lies below the gas's level.", "eV": {"r²SCAN+rVV10": -0.59, "HSE06-D3(BJ)": -0.83, "rev-vdW-DF2": -0.42, "RPBE": 0.69}, "agreement": "The slab's 3 methods with dispersion agree on the sign, and span 0.41 eV, or 69% of r²SCAN+rVV10's value. RPBE, without dispersion, has the opposite sign to r²SCAN+rVV10.", "zero_point_term_to_add_eV": {"r²SCAN+rVV10": 0.0}}, {"quantity": "reverse barrier, out of an earlier well", "definition": "The energy of saddle 1 less that of intermediate 1. It's the largest such rise on the way back from the path's end. Intermediate 1 comes before the step's own change is complete, and from the path's end back to it the largest rise is only 0.05 eV in r²SCAN+rVV10.", "eV": {"r²SCAN+rVV10": 1.53, "HSE06-D3(BJ)": 1.53, "rev-vdW-DF2": 1.3, "RPBE": 0.49}, "agreement": "The slab's 3 methods with dispersion span 0.23 eV, or 15% of r²SCAN+rVV10's value.", "zero_point_term_to_add_eV": {"r²SCAN+rVV10": -0.04}}, {"quantity": "adsorption energy", "definition": "The energy of the adsorbed complex less that of the reactants apart. It's negative where the gas binds, before it reacts. Places near the reacting sites were searched, and DFT also began from the lowest pose of a separate search over the whole face.", "eV": {"r²SCAN+rVV10": -2.2, "HSE06-D3(BJ)": -2.42, "rev-vdW-DF2": -1.81, "RPBE": -0.05}, "agreement": "The slab's 3 methods with dispersion agree on the sign, and span 0.61 eV, or 28% of r²SCAN+rVV10's value. RPBE, without dispersion, has the same sign as r²SCAN+rVV10.", "zero_point_term_to_add_eV": {"r²SCAN+rVV10": 0.03}}, {"quantity": "reaction energy", "definition": "The energy of the products apart less that of the reactants apart. It's negative where the step releases energy. The surface after was relaxed from this path's end, and may not be in its lowest form.", "eV": {"r²SCAN+rVV10": -1.26, "HSE06-D3(BJ)": -1.51, "rev-vdW-DF2": -0.99, "RPBE": 0.39}, "agreement": "The slab's 3 methods with dispersion agree on the sign, and span 0.52 eV, or 41% of r²SCAN+rVV10's value. RPBE, without dispersion, has the opposite sign to r²SCAN+rVV10.", "zero_point_term_to_add_eV": {"r²SCAN+rVV10": -0.11}}, {"quantity": "reaction energy to the lowest product found", "definition": "The same equation's energy, to the lowest product of a separate search over sites and conformers, which a learned potential proposed and DFT relaxed. No path to that product was calculated. This case's series take this value. Its route or site, before it relaxed: at an OH bonded to two Hf, with that group's own hydrogen. In it O101 is bonded to Ti121, Hf95 and Hf99; Ti121 is bonded to O101, O105, O116, Cl125, Cl124 and Cl123.", "eV": {"r²SCAN+rVV10": -1.6, "HSE06-D3(BJ)": -1.85, "rev-vdW-DF2": -1.34, "RPBE": -0.12}, "agreement": "The slab's 3 methods with dispersion agree on the sign, and span 0.51 eV, or 32% of r²SCAN+rVV10's value. RPBE, without dispersion, has the same sign as r²SCAN+rVV10."}, {"quantity": "reaction energy before anything leaves", "definition": "The energy of the path's end less that of the reactants apart.", "eV": {"r²SCAN+rVV10": -1.87, "HSE06-D3(BJ)": -2.1, "rev-vdW-DF2": -1.52, "RPBE": 0.44}, "agreement": "The slab's 3 methods with dispersion agree on the sign, and span 0.58 eV, or 31% of r²SCAN+rVV10's value. RPBE, without dispersion, has the opposite sign to r²SCAN+rVV10.", "zero_point_term_to_add_eV": {"r²SCAN+rVV10": -0.06}}, {"quantity": "desorption energy of what leaves", "definition": "The energy of the products apart less that of the path's end. It includes the surface's relaxation afterwards, and no barrier to it was searched for.", "eV": {"r²SCAN+rVV10": 0.61, "HSE06-D3(BJ)": 0.59, "rev-vdW-DF2": 0.53, "RPBE": -0.05}, "agreement": "The slab's 3 methods with dispersion agree on the sign, and span 0.08 eV, or 13% of r²SCAN+rVV10's value. RPBE, without dispersion, has the opposite sign to r²SCAN+rVV10.", "zero_point_term_to_add_eV": {"r²SCAN+rVV10": -0.05}}], "rate_constants": {"about": "log₁₀ of rates in s⁻¹ over one saddle at one site, by harmonic transition-state theory. Each takes its method's energies, and r²SCAN+rVV10's quantum vibrations of the atoms that the zero-point terms cover, with those under 50 cm⁻¹ raised to that. The spread is that of the methods with dispersion. It isn't the whole error, since tunnelling, other paths, anharmonic motion and the other atoms' entropy are left out. None is given where a barrier is too low for the theory, or from a molecule that the method binds by under 3kT. They haven't been checked against measurements, and aren't rates of growth or etching.", "tables": [{"of": "From the adsorbed complex over saddle 1. The molecule can desorb instead, so this doesn't rank gases by how readily they react.", "rates": [{"celsius": 100, "log10_per_second": {"r²SCAN+rVV10": -8.2, "HSE06-D3(BJ)": -7.8, "rev-vdW-DF2": -5.2, "RPBE": null}, "spread_in_decades": 3.0}, {"celsius": 200, "log10_per_second": {"r²SCAN+rVV10": -3.6, "HSE06-D3(BJ)": -3.3, "rev-vdW-DF2": -1.3, "RPBE": null}, "spread_in_decades": 2.3}, {"celsius": 300, "log10_per_second": {"r²SCAN+rVV10": -0.6, "HSE06-D3(BJ)": -0.4, "rev-vdW-DF2": 1.3, "RPBE": null}, "spread_in_decades": 1.9}, {"celsius": 400, "log10_per_second": {"r²SCAN+rVV10": 1.4, "HSE06-D3(BJ)": 1.6, "rev-vdW-DF2": 3.1, "RPBE": null}, "spread_in_decades": 1.7}]}, {"of": "Backwards from intermediate 1 over saddle 1.", "rates": [{"celsius": 100, "log10_per_second": {"r²SCAN+rVV10": -7.0, "HSE06-D3(BJ)": -6.9, "rev-vdW-DF2": -3.8, "RPBE": null}, "spread_in_decades": 3.2}, {"celsius": 200, "log10_per_second": {"r²SCAN+rVV10": -2.6, "HSE06-D3(BJ)": -2.6, "rev-vdW-DF2": -0.2, "RPBE": null}, "spread_in_decades": 2.4}, {"celsius": 300, "log10_per_second": {"r²SCAN+rVV10": 0.2, "HSE06-D3(BJ)": 0.3, "rev-vdW-DF2": 2.2, "RPBE": null}, "spread_in_decades": 2.0}, {"celsius": 400, "log10_per_second": {"r²SCAN+rVV10": 2.2, "HSE06-D3(BJ)": 2.2, "rev-vdW-DF2": 3.9, "RPBE": null}, "spread_in_decades": 1.7}]}]}, "notes": ["HSE06-D3(BJ)'s exact exchange is on VASP's coarser grid (PRECFOCK = Fast). "], "states": {"about": "All of these are r²SCAN+rVV10's, unless a key names another method. An atom's number is its place in the cell, and a bonded neighbour is any atom within about 1.3 times the sum of the covalent radii, which at a saddle can be a mere contact. Energies count from the surface before the step, with any arriving gas far away. An imaginary wavenumber is from DFT's curvature along a direction that the optimiser's model gave, so its size is roughly a lower limit. Stiff vibrations are the harmonic ones above 1300 cm⁻¹, of the atoms around the reacting bonds alone. A slab's gap and edges are those of the whole thin slab at its k-points, surface states and underside included, so they aren't the material's own. Where a molecule has no bound empty level, its LUMO is a state of its box. The dipole is the whole cell's, and is positive where its positive end is on top. Bader's charges are from VASP's smooth valence density, in basins that critic2 found, and in tests lay up to 0.23 e from those of our DFT code (about 6% of Si's, and 10% of H's). ", "in_order": [{"state": "the surface before the step", "is": "a minimum", "lengths_Å": {"O113–H118": 0.96}, "stiff_vibrations_per_cm": [3817], "bonded_neighbours_Å": {"O113": "H118 0.96, Hf97 2.13, Hf93 2.19", "H118": "O113 0.96"}, "bader_charges_e": {"O113": -1.31, "H118": 0.64}, "gap_eV": {"r²SCAN+rVV10": 4.8, "HSE06-D3(BJ)": 5.93}, "band_edges_from_the_vacuum_eV": {"r²SCAN+rVV10": {"highest_filled": -7.11, "lowest_empty": -2.31}, "HSE06-D3(BJ)": {"highest_filled": -7.85, "lowest_empty": -1.92}}, "dipole_e_Å": -0.01}, {"state": "the arriving gas", "is": "a molecule of TiCl₄", "lengths_Å": {"Ti121–Cl122": 2.17}, "bonded_neighbours_Å": {"Ti121": "Cl125 2.17, Cl124 2.17, Cl122 2.17, Cl123 2.17", "Cl122": "Ti121 2.17"}, "bader_charges_e": {"Ti121": 2.01, "Cl122": -0.5}, "homo_lumo_gap_eV": {"r²SCAN+rVV10": 4.08, "HSE06-D3(BJ)": 5.12}}, {"state": "the adsorbed complex", "is": "a minimum off the path, the lowest that was found with the gas whole, which may lie at another site", "energy_eV": -2.2, "lengths_Å": {"Ti121–Cl122": 2.41, "Ti121–O107": 1.89, "Cl122–Hf98": 2.68}, "stiff_vibrations_per_cm": [3846], "bonded_neighbours_Å": {"Hf98": "O92 2.01, O86 2.07, O103 2.10, O107 2.12, O83 2.22, O114 2.23, Cl122 2.68", "O107": "Ti121 1.89, Hf98 2.12, Hf96 2.13", "Ti121": "O107 1.89, O114 2.33, Cl123 2.23, Cl125 2.23, Cl124 2.40, Cl122 2.41", "Cl122": "Ti121 2.41, Hf98 2.68"}, "bader_charges_e": {"Hf98": 2.63, "O107": -1.25, "Ti121": 2.15, "Cl122": -0.62, "sum over the atoms from the gas": -0.19}, "gap_eV": {"r²SCAN+rVV10": 2.66, "HSE06-D3(BJ)": 3.89}, "dipole_e_Å": -0.45, "other_bonds_since_the_reactants": "Hf97–Cl124, Hf98–Cl122, O107–Ti121 and O114–Ti121 formed"}, {"state": "the path's start", "is": "a minimum", "energy_eV": -2.12, "lengths_Å": {"H118–Cl122": 2.52, "Ti121–O113": 3.24, "O113–H118": 0.97, "Ti121–Cl122": 2.43}, "other_bonds_since_the_reactants": "Hf99–Cl123, Hf100–Cl122 and O105–Ti121 formed"}, {"state": "saddle 1", "is": "a saddle", "energy_eV": -0.59, "lengths_Å": {"H118–Cl122": 2.16, "Ti121–O113": 1.89, "O113–H118": 1.0, "Ti121–Cl122": 3.42}, "angles_deg": {"O113–H118–Cl122": 151, "Ti121–Cl122–H118": 42, "H118–O113–Ti121": 102, "Cl122–Ti121–O113": 63}, "stiff_vibrations_per_cm": [3093], "bonded_neighbours_Å": {"O113": "H118 1.00, Ti121 1.89, Hf97 2.37", "H118": "O113 1.00", "Ti121": "O113 1.89, Cl124 2.16, Cl123 2.17, Cl125 2.18", "Cl122": "Hf100 2.61"}, "bader_charges_e": {"O113": -1.27, "H118": 0.65, "Ti121": 2.08, "Cl122": -0.72}, "gap_eV": {"r²SCAN+rVV10": 2.17, "HSE06-D3(BJ)": 3.29}, "dipole_e_Å": -0.18, "other_bonds_since_the_reactants": "Hf100–Cl122 formed, and Hf93–O113 parted"}, {"state": "intermediate 1", "is": "a minimum", "energy_eV": -2.12, "lengths_Å": {"H118–Cl122": 2.29, "Ti121–O113": 2.04, "O113–H118": 0.99, "Ti121–Cl122": 4.82}, "stiff_vibrations_per_cm": [3275], "bonded_neighbours_Å": {"O113": "H118 0.99, Ti121 2.04, Hf97 2.24, Hf93 2.36", "H118": "O113 0.99", "Ti121": "O108 1.92, O113 2.04, O103 2.20, Cl124 2.20, Cl125 2.28, Cl123 2.34", "Cl122": "Hf100 2.54"}, "bader_charges_e": {"O113": -1.34, "H118": 0.68, "Ti121": 2.19, "Cl122": -0.7}, "gap_eV": {"r²SCAN+rVV10": 2.22, "HSE06-D3(BJ)": 3.32}, "dipole_e_Å": -0.54, "other_bonds_since_the_reactants": "Hf98–Cl123, Hf100–Cl122, O103–Ti121 and O108–Ti121 formed"}, {"state": "saddle 2", "is": "a saddle", "energy_eV": -1.82, "lengths_Å": {"H118–Cl122": 1.46, "Ti121–O113": 1.9, "O113–H118": 1.37, "Ti121–Cl122": 4.25}, "angles_deg": {"O113–H118–Cl122": 174, "Ti121–Cl122–H118": 18, "H118–O113–Ti121": 124, "Cl122–Ti121–O113": 32}, "imaginary_wavenumber_per_cm": 424, "bonded_neighbours_Å": {"O113": "Ti121 1.90, Hf97 2.19, Hf93 2.31", "H118": "Cl122 1.46", "Ti121": "O113 1.90, O108 1.94, O103 2.20, Cl124 2.20, Cl125 2.31, Cl123 2.43", "Cl122": "H118 1.46, Hf100 2.92"}, "bader_charges_e": {"O113": -1.23, "H118": 0.5, "Ti121": 2.19, "Cl122": -0.55}, "gap_eV": {"r²SCAN+rVV10": 3.14, "HSE06-D3(BJ)": 4.33}, "dipole_e_Å": -0.56, "other_bonds_since_the_reactants": "Hf98–Cl123, Hf100–Cl122, O103–Ti121 and O108–Ti121 formed"}, {"state": "the path's end", "is": "a minimum", "energy_eV": -1.87, "lengths_Å": {"H118–Cl122": 1.32, "Ti121–O113": 1.84, "O113–H118": 1.84, "Ti121–Cl122": 4.44}, "stiff_vibrations_per_cm": [2457], "bonded_neighbours_Å": {"O113": "Ti121 1.84, Hf97 2.15, Hf93 2.26", "H118": "Cl122 1.32", "Ti121": "O113 1.84, O108 1.94, O103 2.20, Cl124 2.21, Cl125 2.33, Cl123 2.46", "Cl122": "H118 1.32, Hf100 3.11"}, "bader_charges_e": {"O113": -1.21, "H118": 0.41, "Ti121": 2.19, "Cl122": -0.41}, "gap_eV": {"r²SCAN+rVV10": 3.43, "HSE06-D3(BJ)": 4.61}, "dipole_e_Å": -0.55, "other_bonds_since_the_reactants": "Hf98–Cl123, Hf100–Cl122, O103–Ti121 and O108–Ti121 formed"}, {"state": "the surface after the step", "is": "a minimum", "lengths_Å": {"Ti121–O113": 1.81}, "bonded_neighbours_Å": {"O113": "Ti121 1.81, Hf97 2.12, Hf93 2.22", "Ti121": "O113 1.81, O108 1.94, O103 2.21, Cl124 2.21, Cl125 2.36, Cl123 2.47"}, "bader_charges_e": {"O113": -1.16, "Ti121": 2.19}, "gap_eV": {"r²SCAN+rVV10": 3.54, "HSE06-D3(BJ)": 4.72}, "band_edges_from_the_vacuum_eV": {"r²SCAN+rVV10": {"highest_filled": -7.97, "lowest_empty": -4.43}, "HSE06-D3(BJ)": {"highest_filled": -8.67, "lowest_empty": -3.95}}, "dipole_e_Å": -0.57, "other_bonds_since_the_reactants": "Hf98–Cl123, O103–Ti121 and O108–Ti121 formed"}, {"state": "the leaving gas", "is": "a molecule of HCl", "lengths_Å": {"H118–Cl122": 1.28}, "stiff_vibrations_per_cm": [2970], "bonded_neighbours_Å": {"H118": "Cl122 1.28", "Cl122": "H118 1.28"}, "bader_charges_e": {"H118": 0.29, "Cl122": -0.29}, "homo_lumo_gap_eV": {"r²SCAN+rVV10": 7.8, "HSE06-D3(BJ)": 8.31}}]}, "structures": {"about": "Positions in Å of the reacting groups and the atoms that hold them, with the vacuum along +z. The slab is periodic in its plane, so two bonded atoms may be printed a cell apart. The minima and saddles are r²SCAN+rVV10's.", "the path's start": "Hf93 6.69 8.00 15.44; Hf97 8.84 10.57 15.75; Hf98 3.75 10.56 15.77; Hf99 3.71 5.42 15.86; Hf100 8.87 5.39 15.85; O103 5.60 9.60 16.31; O105 7.22 6.41 16.80; O108 7.44 11.57 16.68; O113 8.07 8.90 16.87; H118 8.74 8.37 17.30; Ti121 7.11 6.38 18.65; Cl122 9.51 6.23 18.39; Cl123 4.75 6.41 18.37; Cl124 7.16 8.15 19.93; Cl125 7.04 4.52 19.86", "saddle 1": "Hf93 6.65 7.90 15.42; Hf97 8.88 10.61 15.78; Hf98 3.77 10.57 15.78; Hf99 3.72 5.37 15.78; Hf100 8.85 5.48 15.93; O103 5.65 9.57 16.33; O105 7.26 6.48 16.63; O108 7.44 11.56 16.69; O113 8.22 8.98 17.37; H118 8.91 8.26 17.40; Ti121 7.44 8.84 19.09; Cl122 9.68 6.42 18.22; Cl123 6.29 10.64 19.47; Cl124 8.97 8.89 20.61; Cl125 6.01 7.22 19.45", "saddle 2": "Hf93 6.74 7.84 15.46; Hf97 8.89 10.53 15.73; Hf98 3.63 10.65 15.91; Hf99 3.74 5.37 15.77; Hf100 8.87 5.42 15.86; O103 5.65 9.65 16.07; O105 7.30 6.35 16.62; O108 7.40 11.49 16.77; O113 7.99 9.00 17.02; H118 8.78 8.07 17.64; Ti121 6.72 10.10 17.94; Cl122 9.66 7.03 18.16; Cl123 4.74 11.46 18.26; Cl124 7.83 10.63 19.77; Cl125 5.57 8.23 18.64", "the path's end": "Hf93 6.77 7.85 15.49; Hf97 8.87 10.53 15.73; Hf98 3.62 10.66 15.92; Hf99 3.75 5.37 15.77; Hf100 8.88 5.40 15.82; O103 5.62 9.66 16.05; O105 7.39 6.37 16.65; O108 7.38 11.52 16.76; O113 7.94 9.06 17.00; H118 8.92 7.81 17.93; Ti121 6.72 10.10 17.91; Cl122 9.79 6.92 18.37; Cl123 4.70 11.46 18.24; Cl124 7.79 10.63 19.77; Cl125 5.55 8.19 18.57"}, "notes_on_the_results": {"doubts": ["Another proposed path, which might be lower, came to nothing in DFT. The path has a hump, at which no saddle was found."]}, "run_times": ["search for the step's paths with the learned potential PET-MAD and D3(BJ) (125 atoms): 7,960 s on 16 vCPUs (AMD EPYC).", "first guesses at the step's saddles with the learned potential PET-MAD and D3(BJ) (125 atoms): 508 s on 16 vCPUs (AMD EPYC).", "searches for saddles and their ends with a learned potential, and not DFT, 3 runs (125 atoms): 25 to 478 s each on one shared H100.", "turning groups about their bonds, with no energies: 3 s on 4 vCPUs (AMD EPYC).", "relaxations with a learned potential, and not DFT, 2 runs (123 to 125 atoms): 41 to 43 s each on one shared H100.", "checks of the proposed structures with the learned potential PET-MAD and D3(BJ), 2 runs (125 atoms): 36 to 1,616 s each on 8 vCPUs (AMD EPYC).", "r²SCAN+rVV10 relaxation in VASP, with the learned potential PET-MAD choosing the steps, 11 runs (120 to 125 atoms): 402 to 964 s each on 32 vCPUs (AMD EPYC, Intel Xeon).", "r²SCAN+rVV10 single point in VASP, after a rough start in RPBE, 16 runs (120 to 125 atoms): 274 to 1,141 s each on 32 vCPUs (AMD EPYC, Intel Xeon).", "r²SCAN+rVV10 relaxation of a molecule in VASP, with the learned potential PET-MAD choosing the steps, 2 runs (2 to 5 atoms): 100 to 191 s each on 8 vCPUs (AMD EPYC).", "r²SCAN+rVV10 single point of a molecule in VASP, after a rough start in RPBE, 2 runs (2 to 5 atoms): 114 to 210 s each on 8 vCPUs (AMD EPYC).", "r²SCAN+rVV10 search for saddles and their ends in VASP, with the learned potential PET-MAD choosing the steps (125 atoms): 65,875 s on 32 vCPUs (Intel Xeon).", "search for the lowest product with the learned potential PET-MAD and D3(BJ) (125 atoms): 458 s on 16 vCPUs (AMD EPYC).", "rev-vdW-DF2 single point in VASP, after a rough start in RPBE, 8 runs (120 to 125 atoms): 290 to 1,321 s each on 16 vCPUs (AMD EPYC, Intel Xeon).", "RPBE single point in VASP, after a rough start in RPBE, 8 runs (120 to 125 atoms): 204 to 748 s each on 16 vCPUs (AMD EPYC, Intel Xeon).", "HSE06-D3(BJ) single point in VASP, after a rough start in RPBE, 8 runs (120 to 125 atoms): 835 to 16,399 s each on 32 vCPUs (AMD EPYC, Intel Xeon).", "rev-vdW-DF2 single point of a molecule in VASP, after a rough start in RPBE, 2 runs (2 to 5 atoms): 39 to 841 s each on 8 vCPUs (AMD EPYC).", "RPBE single point of a molecule in VASP, after a rough start in RPBE, 2 runs (2 to 5 atoms): 21 to 155 s each on 8 vCPUs (AMD EPYC).", "HSE06-D3(BJ) single point of a molecule in VASP, after a rough start in RPBE, 2 runs (2 to 5 atoms): 28 to 67 s each on 8 vCPUs (AMD EPYC).", "r²SCAN+rVV10 force constants by finite differences in VASP, 7 runs (120 to 125 atoms): 2,415 to 14,221 s each on 32 vCPUs (AMD EPYC, Intel Xeon).", "r²SCAN+rVV10 force constants by finite differences in VASP, 2 runs (2 to 5 atoms): 343 to 1,065 s each on 8 vCPUs (AMD EPYC, Intel Xeon)."]}